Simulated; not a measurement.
{"formula": "BaGa4O7", "space_group": "Pmn2_1", "property": "point defect", "of": {"defect": "Si on Ga's site", "site": ["Ga", "4b", 0.1172, 0.6782, 0.4955]}, "method": {"name": "HSE06 supercell at one k-point, with the atoms held where r²SCAN left them after a search in PBEsol, and corrected for its size", "program": "VASP 6.6.1, with our DFT code for the band gap and the permittivities, and pydefect 0.10.1 for the correction"}, "notes": ["Charges from +1 to −1 were calculated, in a supercell of 96 atoms whose images lie 10.5 Å apart. There, at one mean-value k-point, away from Γ, VASP relaxed twelve defect structures with PBEsol, and then, with r²SCAN, the best at each charge that the defect held. A relaxation stops, often at its first step in the second functional, once it is predicted to gain under 4 meV more in the first or 8 meV in the second, and that gain is counted. One that runs out of steps may have up to 50 meV left. The size correction (after Kumagai and Oba) uses a static permittivity of 10.8 to 15.2 by axis. Of two sites it is on the one that is lowest at a charge of +1, by 0.38 eV in PBEsol. Its other charges were started only there, and on another site its levels may differ.", "Only the nearest neighbours are listed, so longer bonds may be left out.", "The remaining notes are on the crystal's structure and ground state.", "The gap in r²SCAN is typically 20 to 30% too narrow, by our tests."], "caution": "Some of these results are doubtful; see the notes after them.", "structure": {"cell": {"a": 13.109, "b": 5.237, "c": 4.985}, "sites": [["Ba", "2a", 0, 0.1772, 0], ["Ga", "4b", 0.1172, 0.6782, 0.4955], ["Ga", "4b", 0.249, 0.1871, 0.4841], ["O", "2a", 0, 0.8244, 0.3799], ["O", "4b", 0.1265, 0.7232, 0.8597], ["O", "4b", 0.1282, 0.3399, 0.4109], ["O", "4b", 0.2319, 0.8505, 0.3551]], "relaxed_in": "r²SCAN", "starting_structure": "a calculated one from the Alexandria database"}, "values": {"host_band_gap_eV": 4.58, "stable_charges": [1, 0], "transition_levels": [{"charges": "+1/0", "above_valence_band_eV": 4.55, "below_conduction_band_eV": 0.03, "kind": "shallow donor"}]}, "ground_state": {"method": "r²SCAN", "program": "our DFT code", "energy_above_hull_meV_per_atom": 37, "magnetic_order": "none"}, "notes_on_the_results": {"notes": ["VASP then ran HSE06 on three of the defect's structures and on the perfect cell, with the atoms held. Those are the states that were stable in r²SCAN or might become so, and the hybrid hasn't tested any other charge. The valence-band top is the perfect cell's highest level, moved by r²SCAN's step from its k-point to the true top, and the gap of 4.6 eV is HSE06's by our DFT code.", "As the Fermi level rises through the gap, the defect's charge goes from +1 to 0. (+1/0) is shallow: no deeper state of its electron was found, and a hydrogen-like model with a calculated band mass of 0.36 free-electron masses binds it by roughly 0.031 eV. No negative state was found to be stable in the gap (though the crossing (+1/−1) lies only 0.32 eV inside the conduction band).", "Counting from the valence-band top, the study from r²SCAN's energies, in the same gap, has (+1/0) shallow, about 0.031 eV from the conduction-band bottom by a hydrogen-like model.", "At a charge of +1, it has 4 O at 1.62 to 1.67 Å, where Ga had 4 O at 1.81 to 1.89 Å.", "In HSE06 some of the charge is in a band at a charge of 0, so that state is left out.", "At a charge of −1 the extra electrons spread widely from each of the search's usual starting structures that settled in PBEsol, whose conduction band lies too low. So four distorted starting structures were relaxed again at a k-point where that band lies 0.77 eV higher. The lowest structure that kept those electrons localised was relaxed in r²SCAN at the usual k-point, and kept them there too.", "These further numbers aren't settled. A state at a charge of 0 isn't counted, since some of the charge is in a band. If it is counted, then by HSE06's own states, at +1, 0 and −1, (+1/0) lies 0.38 eV inside the conduction band. The energy of so spread an electron depends on the cell. At its one k-point, the perfect crystal's lowest empty level lies 0.53 eV above the conduction-band bottom, and the electron gains up to 0.10 eV by exchange with itself.", "A shallow level's depth isn't the hybrid's own, since the model takes its mass and permittivity from the study in r²SCAN. HSE06 often makes so wide a gap too narrow, by a few tenths of an eV or, in the widest, by over 2 eV, so levels may lie further from one edge or both than is given, and one just inside the true gap may be missed.", "The remaining notes are on the crystal's structure and ground state.", "The crystal lies 37 meV per atom above another structure of this formula, one built by analogy with a form of BaFe₄O₇, in space group P6_3/m."], "on_the_method": {"known_error": "Twenty donors' levels were 0.13 eV from measured ones on average, but the eight deeper than 0.1 eV were 0.3 off and the worst 1.2."}}, "run_times": {"this_property": ["Our DFT code, r²SCAN single point (24 atoms, 32 k-points): 17 s on 4 vCPUs (AMD EPYC).", "Our DFT code, HSE06 single point (24 atoms, 18 k-points): 84 s on 16 vCPUs (AMD EPYC).", "Our DFT code, r²SCAN single point with band energies (24 atoms, 64 k-points, bands at 4 k-points): 24 s on 4 vCPUs (AMD EPYC).", "Our DFT code, r²SCAN DFPT Γ-point phonons, permittivity and Born charges with their ground state (24 atoms, 32 k-points, further k-points of its own for the field's response): 2.0 min on 16 vCPUs (AMD EPYC).", "pydefect, finite-size charge corrections, 15 runs: 2 to 3 s each on 4 vCPUs (AMD EPYC), summing to 38 s.", "Its runs, timed or not, include those on the perfect crystal, and the semilocal search for the defect's structures."]}}